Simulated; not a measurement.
{"formula": "YPt8Ag3", "space_group": "R3m", "property": "plasma frequency and Fermi velocity", "method": {"name": "r²SCAN", "program": "The DFT code and BoltzTraP2 26.3.1", "known_error": "In our tests on 28 metals, its plasma frequencies missed the measured ones by 13% in the median and were mostly too high, most of all in the magnets Fe and FeSn, at 1.7 and 2.6 times the measured."}, "notes": ["BoltzTraP2 interpolated the bands from 728 irreducible k-points. The sums over the Fermi surface are at 300 K, without spin–orbit coupling. The plasma frequency is Drude's, unscreened. All electrons are taken to have one mean free path λ, which isn't calculated. Correlations that make electrons heavier are left out."], "structure": {"cell": {"a": 5.292, "c": 25.964}, "sites": [["Y", "3a", 0, 0, 0], ["Pt", "3a", 0, 0, 0.1874], ["Pt", "3a", 0, 0, 0.6876], ["Pt", "9b", 0.1662, 0.8338, 0.2707], ["Pt", "9b", 0.1668, 0.8332, 0.7708], ["Ag", "3a", 0, 0, 0.3838], ["Ag", "3a", 0, 0, 0.502], ["Ag", "3a", 0, 0, 0.871]], "relaxed_in": "r²SCAN", "starting_structure": "a calculated one from the Alexandria database"}, "values": {"plasma_frequency_eV": 4.56, "rms_fermi_velocity_1e5_m_per_s": 5.05, "resistivity_times_mean_free_path_1e-16_ohm_m2": 13.0, "lowest_plasma_frequency_eV": 4.29, "highest_plasma_frequency_eV": 4.69, "resistivity_times_mean_free_path_along_best_axis_1e-16_ohm_m2": 12.4, "resistivity_times_mean_free_path_along_worst_axis_1e-16_ohm_m2": 14.3}, "ground_state": {"method": "r²SCAN", "program": "dft", "energy_above_hull_meV_per_atom": 21, "magnetic_order": "none"}, "notes_on_the_results": {"notes": ["The plasma frequency is 4.69 eV in the ab plane and 4.29 along c, with a root mean square of 4.56. On their own k-mesh, these sums have 0.55 states per eV and atom at the Fermi level.", "The resistivity times λ is 12.4 × 10⁻¹⁶ Ω m² in the ab plane and 14.3 along c, with a harmonic mean of 13.0."]}, "run_times": {"this_property": ["r²SCAN single point with band energies (12 atoms, 256 k-points, bands at 48 k-points): 54 s on 4 vCPUs (Intel Xeon).", "r²SCAN single point with band energies, 6 runs (12 atoms, 256 k-points): from 14 s (bands at 132 k-points) to 2.2 min (bands at 728 k-points) on 16 vCPUs, summing to 6.2 min.", "BoltzTraP2, band interpolation and Boltzmann transport, 4 runs (12 atoms, 8 bands): from 9 s (48 irreducible k-points) to 17 s (728 irreducible k-points) on 4 vCPUs (AMD EPYC), summing to 52 s.", "Together these used 1.8 vCPU-hours."]}}